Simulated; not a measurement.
{"material": "amorphous Hf₅₄Al₄₆ oxynitride with 44% N", "nominal_atomic_percent": {"Al": 18.77, "Hf": 22.03, "N": 26.05, "O": 33.15}, "how_its_cells_were_made": "The learned potential PET-MAD-S 1.6 cooled 6 melts of about 100 atoms (starting temperature 4000 to 4300 K) at 89 to 95 K/ps, with its pressure corrected to DFT's, to 45% of their starting temperature, and then to 300 K in a few ps. VASP, in r²SCAN+rVV10 without spin, then relaxed each glass's atoms and volume at 0 K. Springs kept the hot anions from pairing. So fast a quench leaves more disorder than a real glass has, and the composition may really crystallise or unmix.", "cell": "Number 6 of 6. One cell's values scatter about the glass's.", "atoms_in_the_cell": {"Al": 19, "Hf": 23, "N": 27, "O": 34}, "structure": {"method": "A learned potential's quench, last relaxed in r²SCAN+rVV10 by our DFT code.", "cubic_cell_side_angstrom": 10.813, "positions_angstrom": {"Al": [[3.86, 9.0, 7.53], [9.99, 0.61, 10.24], [5.69, 2.93, 6.37], [8.76, 3.56, 4.72], [9.56, 4.48, 1.85], [8.76, 10.13, 7.83], [0.39, 2.51, 4.09], [5.48, 1.69, 0.93], [4.22, 6.7, 10.36], [1.79, 8.72, 0.78], [1.68, 5.18, 3.9], [3.83, 4.48, 1.48], [9.06, 2.29, 7.49], [6.12, 8.57, 5.86], [7.54, 0.89, 5.29], [7.76, 9.46, 3.62], [4.79, 0.04, 5.23], [4.45, 5.99, 7.19], [7.58, 6.01, 3.88]], "Hf": [[0.12, 4.76, 6.58], [2.23, 0.07, 3.59], [4.73, 6.31, 4.08], [7.81, 3.25, 9.95], [1.1, 5.91, 0.58], [2.03, 2.31, 0.92], [8.65, 1.51, 2.19], [5.71, 3.1, 3.36], [10.22, 10.27, 5.12], [7.31, 9.54, 0.4], [6.77, 8.04, 8.84], [7.64, 4.81, 7.07], [0.57, 8.48, 8.46], [9.27, 6.06, 9.43], [2.75, 2.6, 6.01], [3.39, 10.63, 10.24], [2.2, 7.86, 5.29], [4.67, 9.33, 2.17], [10.38, 7.23, 3.23], [8.93, 7.42, 6.2], [6.92, 6.4, 0.91], [3.12, 3.59, 9.08], [5.95, 0.92, 8.49]], "N": [[7.82, 6.59, 7.85], [7.13, 2.78, 5.02], [9.1, 8.41, 4.35], [8.74, 5.35, 5.35], [1.11, 9.3, 4.19], [7.47, 5.21, 10.26], [8.2, 7.85, 10.41], [8.8, 0.65, 6.63], [6.71, 1.66, 2.3], [2.74, 10.08, 1.54], [4.19, 2.72, 1.82], [8.69, 6.12, 2.39], [6.52, 7.12, 4.92], [2.93, 1.72, 10.0], [8.77, 0.24, 3.85], [4.47, 10.34, 8.56], [0.7, 6.48, 4.87], [1.4, 3.76, 4.99], [5.53, 7.98, 10.56], [3.5, 6.19, 5.66], [2.36, 4.26, 0.22], [6.17, 5.05, 3.06], [6.07, 2.18, 10.08], [9.7, 3.12, 3.23], [2.16, 8.45, 7.25], [9.34, 4.24, 8.18], [6.76, 8.85, 2.21]], "O": [[2.74, 7.24, 0.33], [3.17, 5.26, 2.94], [10.18, 5.01, 0.2], [0.51, 5.26, 2.47], [6.56, 10.1, 4.85], [9.89, 3.02, 6.02], [3.88, 5.6, 8.89], [10.47, 6.63, 7.46], [10.06, 9.07, 6.87], [0.37, 6.98, 9.79], [5.8, 1.03, 6.34], [3.13, 0.73, 5.46], [5.24, 10.7, 0.58], [5.63, 4.72, 6.82], [10.09, 10.08, 9.09], [1.54, 1.83, 2.86], [3.83, 7.97, 3.41], [7.29, 10.21, 9.06], [1.7, 3.74, 7.66], [9.16, 1.76, 9.2], [1.74, 9.43, 9.94], [7.52, 8.92, 6.98], [0.32, 1.43, 0.42], [5.11, 7.63, 7.59], [4.21, 2.68, 7.58], [8.8, 0.08, 0.68], [4.93, 5.59, 0.71], [4.38, 10.76, 3.51], [0.66, 1.03, 5.02], [7.16, 2.76, 7.73], [4.45, 9.24, 5.86], [0.53, 7.82, 1.58], [8.65, 3.15, 0.92], [4.41, 3.08, 5.01]]}}, "density": {"method": "The volume that VASP's r²SCAN+rVV10 gave after the learned potential's quench.", "known_error": "It was 4% from the measured density (root mean square) in 45 oxide glasses and dense films.", "g_per_cm3": 7.28}, "thermal_conductivity": {"method": "Calculated by the harmonic theory of Allen and Feldman, in r²SCAN+rVV10 without spin, by our plane-wave PAW DFT code. That relaxed the cell's atoms again at its volume, to 0.003 eV/Å, and found its force constants by perturbation theory, at 500 eV and Γ. They were interpolated to 4×4×4 wavevectors, with the long-ranged forces of the Born charges. A mode's diffusivity sums its couplings to the others by the heat flux, and we gave that sum's delta function a Gaussian's standard deviation of 1.3 meV, which is four spacings of the lower half of the modes. The modes have Bose–Einstein statistics, and the structure is frozen at every temperature. Anharmonicity, the long free paths of sound waves, any electrons' heat and a film's interfaces are left out.", "known_error": "It usually reads low, and it failed its check on films. For about 55 bulk oxide glasses at room temperature, it gave a median 0.8 of the measured value, and 0.65 to 1.1 for eight in ten. About a quarter of those were measured as diffusivities, which we multiplied by our own heat capacities. For 19 oxide and nitride films the median was 0.8 too, but that range was 0.5 to 1.6, and it predicted the changes between one laboratory's films no better than assuming none. In–Zn and In–Ga–Zn oxides read 0.45 to 0.75, and no oxide of Hf or Zr could be checked. Other temperatures are nearly unchecked, and the cold values can be much lower still, as Si₃N₄'s was at 100 K.", "at_300_k_w_per_m_k": 0.767, "along_x_y_and_z_at_300_k_w_per_m_k": [0.734, 0.785, 0.783], "by_temperature_w_per_m_k": {"100 K": 0.349, "150 K": 0.494, "200 K": 0.611, "250 K": 0.701, "300 K": 0.767, "400 K": 0.854, "500 K": 0.904, "600 K": 0.934}}, "dielectric_response": {"method": "Perturbation theory in r²SCAN+rVV10 by our DFT code, on a shifted 2×2×2 mesh, with the ions' part from the harmonic modes at Γ. One soft mode can dominate that part in a cell.", "known_error": "These weren't themselves checked against measurements. In 356 oxide cells both constants were a median 2% above those of a method in VASP, whose static constant erred by about 25% against measured oxides. That one was 1.6 to 1.8 times too high for five of nine films with much La or Zr, and only 0.4 to 0.6 of the four highest measured constants, those of Nb₂O₅, SrTa₂O₆, LaLuO₃ and a bismuth borate.", "electronic_dielectric_constant": 4.81, "static_dielectric_constant": 21.4, "mean_born_charges_e": {"Al": 2.85, "Hf": 4.63, "N": -2.93, "O": -2.4}}, "run_times": ["r²SCAN+rVV10 relaxation, perturbation theory with a field and Allen–Feldman sums in our DFT code (103 atoms): 707 s on 16 vCPUs (AMD EPYC)."]}